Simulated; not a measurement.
{"formula": "CoPdO3", "space_group": "R-3", "property": "effective masses", "method": {"name": "r²SCAN+U without spin–orbit coupling or phonons, as the bare bands' conductivity masses, averaged over each edge's carriers at 300 K", "program": "The DFT code and BoltzTraP2 26.3.1"}, "notes": ["A carrier's mass is the harmonic mean over directions.", "The distance to the next band is the least at one k-point, among the states within 0.1 eV of the edge.", "The moments are held in their order, which a real crystal may have lost at 300 K. Another order, even of nearly the same energy, can halve or double a heavy mass.", "These masses can depend strongly on the U, and with the same U two codes differed by a quarter in one of our tests. Real carriers in such a crystal may hop as small polarons, which are left out.", "The remaining notes are on the crystal's structure and ground state.", "In our tests on oxides, the gap in r²SCAN with a U missed measured ones by 0.5 eV on average, and was about as often too wide as too narrow.", "r²SCAN+U can choose the wrong magnetic order, or give one to a crystal that really has none."], "caution": "Some of these results are doubtful; see the notes after them.", "structure": {"cell": {"a": 5.141, "c": 13.786}, "sites": [["Co", "6c", 0, 0, 0.1395], ["Pd", "6c", 0, 0, 0.3418], ["O", "18f", 0.0103, 0.3106, 0.2514]], "relaxed_in": "r²SCAN+U (U = 2.3 eV on Co)", "starting_structure": "a calculated one from the Open Quantum Materials Database"}, "values": {"electron_mass_mₑ": 3.1, "electron_masses_by_direction_mₑ": {"in the ab plane": 2.7, "along c": 4.5}, "electron_density_of_states_mass_mₑ": 7.9, "effective_density_of_conduction_states_at_300_K_per_cm3": 5.5e+20, "distance_to_the_next_conduction_band_of_its_spin_eV": 0.0, "hole_mass_mₑ": 6.2, "hole_masses_by_direction_mₑ": {"in the ab plane": 4.9, "along c": 14}, "hole_density_of_states_mass_mₑ": 12, "effective_density_of_valence_states_at_300_K_per_cm3": 1e+21, "distance_to_the_next_valence_band_of_its_spin_eV": 0.0}, "ground_state": {"method": "r²SCAN+U", "program": "dft", "energy_above_hull_meV_per_atom": 48, "magnetic_order": "antiferromagnetic"}, "notes_on_the_results": {"notes": ["The gap of these bands, 1.36 eV, is well under HSE06's, 2.28, but HSE06 can overstate the gaps of such compounds, so either may be the nearer.", "The magnetic cell is twice as large as the crystal's primitive cell. That folds the bands, so the next band can be the same one, brought from another wavevector."], "on_the_method": {"known_error": "We have no test on magnets or on bands as narrow as its electrons' and holes', whose masses depend strongly on the functional and the U, and whose real carriers often hop as small polarons."}}, "run_times": {"this_property": ["r²SCAN+U single point with band energies, 6 runs (20 atoms, 256 k-points, spin-polarised): from 12 s (bands at 2 k-points) to 69 s (bands at 320 k-points) on 16 vCPUs (AMD EPYC), summing to 4.0 min.", "BoltzTraP2, band interpolation and Boltzmann transport (20 atoms, 20 bands, 564 irreducible k-points): 11 s on 4 vCPUs (AMD EPYC).", "Together these used 64 vCPU-minutes."]}}